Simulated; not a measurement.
{"formula": "NH4BAsO4F", "space_group": "Cc", "property": "electronic permittivity and Born charges", "method": {"name": "HSE06 perturbation theory, with the ions held, on the structure from r²SCAN+rVV10", "program": "dft", "known_error": "In our tests of HSE06 on 19 crystals without moments, the electronic permittivity was typically 2% from the measured one, and at worst 35% too low, but no tested crystal was molecular or hydrogen-bonded."}, "notes": ["The indices and the reflectance, at normal incidence, hold well below the gap and above the vibrations, and the polarisability is by Clausius and Mossotti's relation. A single permittivity is a mean over directions, and the single index and the reflectance follow from the mean electronic permittivity. The principal indices are listed lowest first, and the birefringence is their spread.", "Tensors have x along a and y in the plane of a and b, and a Born tensor is that of the atom at its site's listed position, with a row for each direction of the field. An element's sites are numbered in the structure's order.", "The structure's stability wasn't tested in HSE06.", "The remaining notes are on the crystal's structure and ground state.", "The gap in r²SCAN+rVV10 is typically 20 to 30% too narrow, by our tests."], "values": {"electronic_permittivity": 2.46, "refractive_index": 1.57, "principal_refractive_indices": [1.551, 1.572, 1.583], "birefringence": 0.032, "reflectance_below_the_gap": 0.049, "electronic_polarisability_Å3_per_formula_unit": 8.67, "electronic_permittivity_tensor": [[2.47, 0, -0.02], [0, 2.5, 0], [-0.02, 0, 2.41]], "born_charges_e": [{"site": "N", "mean": -0.66, "tensor": [[-0.62, 0.05, 0.07], [0.05, -0.67, 0.01], [0.03, 0.01, -0.67]]}, {"site": "H1", "mean": 0.45, "tensor": [[0.4, -0.05, -0.06], [-0.02, 0.32, -0.03], [-0.01, -0.01, 0.62]]}, {"site": "H2", "mean": 0.54, "tensor": [[0.71, -0.31, -0.22], [-0.28, 0.41, 0.17], [-0.34, 0.23, 0.51]]}, {"site": "H3", "mean": 0.47, "tensor": [[0.56, -0.2, 0.17], [-0.21, 0.37, -0.12], [0.25, -0.17, 0.47]]}, {"site": "H4", "mean": 0.54, "tensor": [[0.23, -0.03, 0.01], [0, 0.89, 0.29], [0, 0.41, 0.51]]}, {"site": "B", "mean": 2.54, "tensor": [[2.73, -0.5, -0.66], [0.47, 2.82, -0.09], [0.27, -0.08, 2.07]]}, {"site": "As", "mean": 3.4, "tensor": [[3.58, 0.26, 0.21], [-0.12, 3.61, -0.02], [-0.15, 0.04, 3.01]]}, {"site": "O1", "mean": -1.61, "tensor": [[-1.24, -0.07, 0.19], [-0.24, -2.49, -0.49], [0.1, -0.39, -1.11]]}, {"site": "O2", "mean": -1.61, "tensor": [[-2.04, 0.77, -0.3], [0.59, -1.65, 0.11], [-0.35, 0.12, -1.14]]}, {"site": "O3", "mean": -1.57, "tensor": [[-2.1, 0.58, 0.63], [0.71, -1.45, -0.33], [0.36, -0.17, -1.16]]}, {"site": "O4", "mean": -1.49, "tensor": [[-1.34, -0.01, 0.13], [-0.03, -1.37, -0.05], [0.21, -0.02, -1.78]]}, {"site": "F", "mean": -0.99, "tensor": [[-0.87, -0.11, -0.17], [0, -0.77, -0.09], [-0.37, -0.12, -1.34]]}]}, "structure": {"cell": {"a": 4.404, "b": 8.079, "c": 12.468, "beta": 90.15}, "sites": [["N", "4a", 0, 0.1487, 0], ["H", "4a", 0.0365, 0.1545, 0.0807], ["H", "4a", 0.1773, 0.0856, -0.0357], ["H", "4a", 0.302, 0.4137, 0.4836], ["H", "4a", 0.487, 0.2334, 0.468], ["B", "4a", 0.1101, 0.16, 0.6948], ["As", "4a", 0.103, 0.4826, 0.7777], ["O", "4a", 0.2764, 0.3104, 0.7271], ["O", "4a", 0.3341, 0.0264, 0.6831], ["O", "4a", 0.3821, 0.3714, 0.2774], ["O", "4a", 0.4837, 0.0305, 0.4025], ["F", "4a", 0.4752, 0.3223, 0.0936]], "relaxed_in": "r²SCAN+rVV10", "starting_structure": "a measured one from the Crystallography Open Database"}, "ground_state": {"method": "r²SCAN+rVV10", "program": "dft", "energy_above_hull_meV_per_atom": 20, "magnetic_order": "none"}, "notes_on_the_results": {"notes": ["Light that passes straight through the layers has indices of 1.570 and 1.583, which differ by 0.012."]}, "run_times": {"this_property": ["HSE06 single point (24 atoms, 12 k-points): 9 s on 16 vCPUs (AMD EPYC).", "HSE06 DFPT permittivity and Born charges with their ground state (24 atoms, 12 k-points, further k-points of its own for the field's response): 41 s on 16 vCPUs (AMD EPYC).", "Together these used 13 vCPU-minutes."]}}